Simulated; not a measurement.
{"formula": "AgNO3", "space_group": "Pbca", "property": "band gap under pressure", "method": {"name": "r²SCAN, from cells of slightly less and more volume with the shape and atoms relaxed, at 0 K", "program": "dft", "known_error": "In our tests of r²SCAN on nine mostly stiff crystals without moments, the gap's dE/d ln V was on average 1.0 eV from the measured one and its dE/dP 7 meV per GPa, though a soft crystal's error per GPa can be many times that."}, "notes": ["The remaining notes are on the crystal's structure and ground state.", "r²SCAN puts Cu's and Ag's filled d levels too high, so such a compound's gap is typically 0.8 to 1.5 eV too narrow, and can close."], "values": {"gap_slope_with_pressure_meV_per_GPa": 31.9, "gap_slope_with_log_volume_eV": -1.01, "least_direct_gap_slope_with_log_volume_eV": -1.01, "hydrostatic_bulk_modulus_GPa": 31.6}, "measured": ["Measured: bulk modulus 28.8 GPa."], "structure": {"cell": {"a": 6.945, "b": 7.258, "c": 10.09}, "sites": [["Ag", "8c", 0.1113, 0.0253, 0.1199], ["N", "8c", 0.1251, 0.133, 0.4033], ["O", "8c", 0.0055, 0.2101, 0.3292], ["O", "8c", 0.1324, 0.1702, 0.5252], ["O", "8c", 0.2379, 0.0153, 0.356]], "relaxed_in": "r²SCAN", "starting_structure": "a measured one from the Crystallography Open Database"}, "ground_state": {"method": "r²SCAN", "program": "dft", "energy_above_hull_meV_per_atom": 0, "band_gap_eV": 2.4, "magnetic_order": "none"}, "notes_on_the_results": {"notes": ["With 2% less and more volume (steps of 0.02 in ln V), and the shape and atoms relaxed, the pressure changes by +0.69 and −0.58 GPa, which is a bulk modulus of 31.6 GPa. Each 1% of volume changes a by 0.83%, b by 0.21% and c by −0.04%.", "The r²SCAN gap changes by +21 meV when squeezed and by −20 meV when stretched, so dE/d ln V is −1.01 eV and dE/dP is 31.9 meV per GPa.", "The gap stays direct, so the least direct gap has nearly the same slope."]}, "run_times": {"this_property": ["r²SCAN relaxation in a fixed cell, 8 runs (40 atoms, 90 k-points): from 28 s (4 steps) to 42 s (5 steps) on 16 vCPUs (AMD EPYC), summing to 4.7 min.", "r²SCAN single point with band energies, 3 runs (40 atoms, 24 k-points, bands at 33 k-points): 14 to 18 s each on 16 vCPUs (AMD EPYC), summing to 49 s.", "Together these used 88 vCPU-minutes."]}}